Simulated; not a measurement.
{"formula": "K2Zn(SeO3)2", "space_group": "R-3m", "property": "phonon spectrum", "method": {"name": "harmonic phonons by finite displacements in r²SCAN", "program": "The DFT code for the forces and phonopy 4.13 for the interpolation, with our own scripts for the force constants and sums", "known_error": "In our tests of r²SCAN on insulators without moments, the highest optical frequency at Γ, without any longitudinal shift, was typically 1.3% from the measured one (91 crystals) and the entropy at 298 K 1.2% (62), with nine in ten within about 6 and 4%, but one soft polar mode was 30% too low."}, "notes": ["The force constants are from frozen waves at 4 distinct wavevectors, on a superlattice that is at least 11 Å across.", "The LO–TO splitting is from Born charges and ε∞ found by perturbation theory with r²SCAN.", "The optical frequencies at Γ are without the shift of the longitudinal modes.", "The sums over the modes are given whether or not the crystal survives to each temperature, and leave out anharmonicity and thermal expansion.", "An instability between the calculated wavevectors could be missed, as could a weak one to a uniform strain.", "The Debye temperature is that of a Debye spectrum with the same mean frequency, and can lie far from the usual one, which rests on the sound waves.", "The dispersion's lines are in the reciprocal axes of the conventional cell, and run from Γ up to the wave that doubles the primitive cell. A point with * is interpolated, which is least sure for the lowest branches, and can make a real mode imaginary. At ζ = 0 the longitudinal modes have their shift for that direction.", "Wavevectors q are in the reciprocal axes of the conventional cell.", "The remaining notes are on the crystal's structure and ground state.", "The gap in r²SCAN is typically 20 to 30% too narrow, by our tests."], "structure": {"cell": {"a": 5.527, "c": 18.518}, "sites": [["K", "6c", 0, 0, 0.1942], ["Zn", "3a", 0, 0, 0], ["Se", "6c", 0, 0, 0.3687], ["O", "18h", 0.1611, 0.8389, 0.5925]], "relaxed_in": "r²SCAN", "starting_structure": "a calculated one from the Open Quantum Materials Database"}, "values": {"has_imaginary_modes": false, "highest_frequency_cm-1": 826, "optical_frequencies_at_gamma_cm-1": [61, 90, 90, 109, 109, 119, 130, 130, 131, 168, 170, 170, 177, 177, 179, 181, 219, 219, 345, 345, 374, 374, 466, 500, 712, 712, 723, 723, 815, 821], "highest_longitudinal_frequency_at_gamma_cm-1": 826, "frequencies_at_zone_boundary_cm-1": {"q = (0, 0, 3/2)": [42, 42, 65, 65, 66, 93, 116, 120, 120, 129, 129, 143, 152, 170, 170, 182, 182, 188, 199, 219, 219, 350, 350, 367, 367, 496, 511, 714, 714, 720, 720, 822, 826], "q = (0, 1/2, 1)": [71, 77, 81, 93, 96, 100, 119, 132, 133, 143, 145, 146, 156, 166, 171, 174, 178, 180, 239, 243, 279, 336, 356, 370, 376, 465, 477, 710, 730, 771, 796, 812, 813], "q = (1/2, 0, 1/2)": [72, 75, 75, 77, 78, 104, 116, 131, 140, 140, 142, 158, 166, 168, 169, 171, 178, 182, 239, 252, 270, 342, 348, 364, 388, 452, 485, 713, 727, 762, 798, 807, 825]}, "dispersion_cm-1": {"(ζ, 0, 0)": {"ζ = 0": [0, 0, 0, 61, 90, 100, 109, 109, 119, 130, 130, 131, 168, 169, 177, 177, 179, 181, 195, 219, 283, 345, 345, 374, 376, 466, 500, 712, 712, 723, 815, 815, 821], "ζ = 3/4*": [46, 68, 75, 90, 91, 100, 118, 121, 123, 137, 138, 139, 153, 167, 170, 174, 183, 187, 218, 227, 269, 345, 353, 360, 378, 472, 494, 713, 725, 735, 779, 815, 822], "ζ = 3/2": [71, 77, 81, 93, 96, 100, 119, 132, 133, 143, 145, 146, 156, 166, 171, 174, 178, 180, 239, 243, 279, 336, 356, 370, 376, 465, 477, 710, 730, 771, 796, 812, 813]}, "(ζ, ζ, 0)": {"ζ = 0": [0, 0, 0, 61, 90, 100, 109, 109, 119, 130, 130, 131, 168, 169, 177, 177, 179, 181, 195, 219, 283, 345, 345, 374, 376, 466, 500, 712, 712, 723, 815, 815, 821], "ζ = 1/3*": [65, 84, 97, 100, 109, 111, 118, 124, 127, 139, 140, 144, 150, 168, 170, 184, 188, 215, 233, 235, 258, 348, 357, 360, 382, 457, 478, 724, 724, 773, 799, 799, 820], "ζ = 1/2": [71, 77, 81, 93, 96, 100, 119, 132, 133, 143, 145, 146, 156, 166, 171, 174, 178, 180, 239, 243, 279, 336, 356, 370, 376, 465, 477, 710, 730, 771, 796, 812, 813]}, "(0, 0, ζ)": {"ζ = 0": [0, 0, 0, 61, 90, 90, 109, 109, 119, 130, 130, 131, 169, 169, 172, 177, 177, 179, 219, 219, 223, 345, 345, 374, 374, 500, 506, 712, 712, 723, 723, 821, 826], "ζ = 3/4*": [21, 21, 60, 64, 81, 81, 115, 115, 118, 129, 129, 136, 167, 170, 170, 178, 180, 180, 214, 219, 219, 347, 347, 371, 371, 498, 509, 713, 713, 722, 722, 821, 826], "ζ = 3/2": [42, 42, 65, 65, 66, 93, 116, 120, 120, 129, 129, 143, 152, 170, 170, 182, 182, 188, 199, 219, 219, 350, 350, 367, 367, 496, 511, 714, 714, 720, 720, 822, 826]}}, "density_of_states": {"bin_width_cm-1": 50, "percent_of_modes": [1, 13, 22, 17, 7, 3, 3, 9, 0, 6, 0, 0, 0, 0, 7, 4, 7]}, "mean_frequency_cm-1": 305, "mean_frequency_by_element_cm-1": {"K": 125, "Zn": 155, "Se": 260, "O": 404}, "debye_temperature_of_the_mean_frequency_K": 585, "widest_gap_cm-1": 199, "branch_groups": [{"branches": 21, "range_cm-1": [0, 283], "kinetic_energy_percent": {"O": 37, "K": 29, "Se": 21, "Zn": 14}}, {"branches": 4, "range_cm-1": [336, 388], "kinetic_energy_percent": {"O": 91}}, {"branches": 2, "range_cm-1": [452, 511], "kinetic_energy_percent": {"O": 82, "Se": 17}}, {"branches": 6, "range_cm-1": [710, 826], "kinetic_energy_percent": {"O": 84, "Se": 16}}], "zero_point_energy_meV_per_atom": 56.7, "vibrational_free_energy_meV_per_atom": {"50 K": 56, "100 K": 54, "200 K": 39, "298 K": 17, "600 K": -91, "1000 K": -289}, "vibrational_entropy_J_per_K_mol_atoms": {"50 K": 2.5, "100 K": 8.4, "200 K": 18.4, "298 K": 25.9, "600 K": 41.3, "1000 K": 53.5}, "isochoric_heat_capacity_J_per_K_mol_atoms": {"50 K": 5.4, "100 K": 11.6, "200 K": 17.3, "298 K": 20.1, "600 K": 23.3, "1000 K": 24.3}, "isochoric_specific_heat_at_298_K_J_per_g_K": 0.557, "mean_on_site_force_constant_N_per_m": {"K": 41, "Zn": 110, "Se": 586, "O": 214}, "rms_displacement_along_one_axis_at_298_K_Å": {"K": 0.137, "Zn": 0.097, "Se": 0.089, "O": 0.121}, "rms_displacement_along_one_axis_at_0_K_Å": {"K": 0.063, "Zn": 0.045, "Se": 0.039, "O": 0.066}, "rms_displacement_by_axis_at_298_K_Å": {"K": {"c": 0.113, "perpendicular to c": 0.147}, "Zn": {"c": 0.107, "perpendicular to c": 0.092}, "Se": {"c": 0.094, "perpendicular to c": 0.087}, "O": {"c": 0.122, "perpendicular to c": 0.12}}}, "ground_state": {"method": "r²SCAN", "program": "dft", "energy_above_hull_meV_per_atom": 0, "magnetic_order": "none"}, "notes_on_the_results": {"notes": ["The zone's boundary is listed only where a wave doubles the cell. The softest mode there has 46% of its kinetic energy on Se, 29% on O and 24% on Zn, and moves the atoms mostly perpendicular to c. Zn moves furthest."]}, "run_times": {"this_property": ["r²SCAN single point, 40 runs: from 11 s (11 atoms, 4×4×4 k-mesh) to 52 s (22 atoms, 32 k-points) on 4 vCPUs (Intel Xeon), summing to 24 min.", "r²SCAN DFPT permittivity and Born charges with their ground state (11 atoms, 4×4×4 k-mesh, further k-points of its own for the field's response): 16 s on 16 vCPUs (Intel Xeon).", "phonopy, phonon spectrum and thermal properties from given force constants (11 atoms): 4 s on 4 vCPUs (AMD EPYC).", "phonopy, phonon density of states from given force constants (11 atoms): 2 s on 4 vCPUs (AMD EPYC).", "phonopy, phonon dispersion from given force constants (11 atoms): 2 s on 4 vCPUs (AMD EPYC).", "Together these used 99 vCPU-minutes."]}}